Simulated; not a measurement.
{"formula": "ZnWO4", "space_group": "P2/c", "property": "sound speeds, the Debye temperature, and rough estimates of the thermal conductivity", "method": {"name": "Christoffel's equation for sound, starting from the crystal as relaxed in vdW-DF3-opt2", "program": "VASP 6.6.1", "run_in": "vdW-DF3-opt2", "by_quantity": ["Debye temperature, longitudinal speed of sound, transverse speed of sound: vdW-DF3-opt2, from the elastic constants"], "in_general": "The elastic constants, from strained cells in the ground state's own method, give the speeds and the Debye temperature. Cahill's model gives the conductivity of a glass, and Slack's formula a rough one for the crystal, with no scattering calculated and the anharmonicity guessed from Poisson's ratio. In our test on 51 measured crystals, with r²SCAN's elastic constants, Slack's was typically off by a factor of 2.6, either way. The ground state's own program gives the stresses. Our own scripts fit the elastic constants to them, and apply the published formulas."}, "structure": {"cell": {"a": 4.683, "b": 5.744, "c": 4.935, "beta": 90.58}, "sites": [["Zn", "2e", 0, 0.1792, 0.25], ["W", "2f", 0.5, 0.6816, 0.25], ["O", "4g", 0.2432, 0.1235, 0.5969], ["O", "4g", 0.2827, 0.3947, 0.0645]], "relaxed_in": "vdW-DF3-opt2", "starting_structure": "a measured one from the Crystallography Open Database"}, "values": {"longitudinal_sound_speed_of_a_polycrystal_in_km/s": 5.35, "shear_sound_speed_of_a_polycrystal_in_km/s": 2.62, "Debye_mean_of_the_sound_speeds_in_km/s": 2.92, "highest_sound_speed_in_any_direction_in_km/s": 6.05, "lowest_sound_speed_in_any_direction_in_km/s": 1.87, "acoustic_impedance_of_a_polycrystal_in_MRayl": 41.9, "Debye_temperature_from_the_elastic_constants_in_K": 390, "least_lattice_thermal_conductivity_at_300_K_by_Cahill's_model_in_W/(m_K)": 1.04, "lattice_thermal_conductivity_at_300_K_by_Slack's_formula_in_W/(m_K)": 3.1}, "notes_on_the_results": {"notes": ["Sound, from the elastic constants by VASP's vdW-DF3-opt2: in a polycrystal 5.35 km/s lengthwise and 2.62 in shear, from a bulk modulus of 152 GPa, a shear modulus of 53.9 GPa and a density of 7.84 g/cm³. Its acoustic impedance is 41.9 MRayl.", "The three waves' speeds in km/s are 5.36, 2.96 and 1.87 along a; 5.12, 2.93 and 1.87 along b; 5.99, 2.97 and 2.92 along c. Over all directions they range from 1.87 to 6.05.", "Debye temperature: 390 K, from a mean speed of 2.92 km/s, which is over the single crystal's directions and weights the slowest waves most.", "Cahill's model gives 1.04 W/(m K) at 300 K for the conductivity that its lattice would have as a glass, which is roughly the least that it could have.", "Slack's formula gives 3.1 W/(m K) at 300 K, for 12 atoms in the primitive cell and a Grüneisen parameter of 2.06, which is only guessed from Poisson's ratio, 0.34. No scattering of phonons was calculated."]}, "run_times": {"this_calculation": ["The learned potential PET-OMat, finite-difference Hessian to precondition DFT's relaxation, 9 runs (12 atoms): 9 to 11 s each on 4 vCPUs, summing to 88 s.", "VASP, vdW-DF3-opt2 relaxation in a fixed cell for the elastic constants, 9 runs (12 atoms, 150 k-points): from 2.4 min (2 steps) to 8.4 min (5 steps) on 16 vCPUs, summing to 53 min.", "Together these used 14 vCPU-hours."]}}